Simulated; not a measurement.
{"series": "Ions by the loss of NMe2 from Ta(NMe2)ₙ, in the gas", "what_changes": "the number of NMe2 ligands, n", "about": "These values are gathered from the members' own records, and the series may have further members that aren't given here. A pair of members is compared in the methods that have both. The methods disagree on it if two put it in opposite orders, each by more than any stated margin, and it's otherwise too close to tell if one is within that margin. Signs are counted likewise. A percentage is null where the mean size is within the margin. Agreement between methods doesn't show that they're right.", "quantities": [{"quantity": "the threshold at 0 K of dissociative attachment, with the electron on what is lost, in eV", "methods_and_checks": ["A threshold is the least energy that an electron has to bring for the parts at rest, with no barrier or resonance calculated, and a negative one means that the step gives out energy. Single points in PySCF, in a triple-zeta basis with diffuse functions (quadruple zeta for CCSD(T)), on ωB97X-D3(BJ) structures, with a shared spin–orbit shift and, unless the value is vertical, zero-point energy. A member may never have been made. Each ion has the lowest form that any start reached. Other isomers weren't searched for, and may lie lower. Thresholds of attachment aren't checked against measurements."], "members": [{"member": "e⁻ + Ta(NMe2) → Ta + NMe2⁻", "note": "In the reference determinant of B2GP-PLYP-D3(BJ), Ta(NMe2) is a mixture of spins (⟨S²⟩ is 2.19, against 2.00 for a pure triplet), which makes B2GP-PLYP-D3(BJ) less sure. One determinant may give only part of the spin–orbit lowering of the free Ta, so thresholds that produce it may be too high.", "ωB97M-V": 2.94, "PBE0-D3(BJ)": 3.17, "r²SCAN-D4": 3.3, "B2GP-PLYP-D3(BJ)": 3.15, "CCSD(T)": 3.05}, {"member": "e⁻ + Ta(NMe2)2 → Ta(NMe2) + NMe2⁻", "note": "In the reference determinant of B2GP-PLYP-D3(BJ), Ta(NMe2) is a mixture of spins (⟨S²⟩ is 2.19, against 2.00 for a pure triplet), which makes B2GP-PLYP-D3(BJ) less sure.", "ωB97M-V": 3.41, "PBE0-D3(BJ)": 3.44, "r²SCAN-D4": 3.29, "B2GP-PLYP-D3(BJ)": 3.62, "CCSD(T)": 3.51}, {"member": "e⁻ + Ta(NMe2)3 → Ta(NMe2)2 + NMe2⁻", "ωB97M-V": 3.21, "PBE0-D3(BJ)": 3.25, "r²SCAN-D4": 3.26, "B2GP-PLYP-D3(BJ)": 3.39}, {"member": "e⁻ + Ta(NMe2)4 → Ta(NMe2)3 + NMe2⁻", "ωB97M-V": 3.16, "PBE0-D3(BJ)": 3.2, "r²SCAN-D4": 3.05, "B2GP-PLYP-D3(BJ)": 3.16}, {"member": "e⁻ + Ta(NMe2)5 → Ta(NMe2)4 + NMe2⁻", "ωB97M-V": 2.37, "PBE0-D3(BJ)": 2.32, "r²SCAN-D4": 2.4, "B2GP-PLYP-D3(BJ)": 2.58}], "agreement": {"margin": 0.05, "all methods": {"on_each_member's_sign": {"agree": 5, "disagree": 0}, "on_each_pair's_order": {"agree": 5, "disagree": 1, "too_close_to_tell": 4}}, "PBE0-D3(BJ) against ωB97M-V": {"on_each_member's_sign": {"agree": 5, "disagree": 0}, "on_each_pair's_order": {"agree": 8, "disagree": 0, "too_close_to_tell": 2}, "mean_difference": 0.058, "mean_absolute_difference_as_percent_of_the_mean_size": 2.6, "mean_absolute_difference_in_changes_between_members_as_percent_of_their_mean_size": 24.3}, "r²SCAN-D4 against ωB97M-V": {"on_each_member's_sign": {"agree": 5, "disagree": 0}, "on_each_pair's_order": {"agree": 5, "disagree": 1, "too_close_to_tell": 4}, "mean_difference": 0.042, "mean_absolute_difference_as_percent_of_the_mean_size": 4.4, "mean_absolute_difference_in_changes_between_members_as_percent_of_their_mean_size": 47.7}, "B2GP-PLYP-D3(BJ) against ωB97M-V": {"on_each_member's_sign": {"agree": 5, "disagree": 0}, "on_each_pair's_order": {"agree": 8, "disagree": 0, "too_close_to_tell": 2}, "mean_difference": 0.162, "mean_absolute_difference_as_percent_of_the_mean_size": 5.4, "mean_absolute_difference_in_changes_between_members_as_percent_of_their_mean_size": 19.1}, "CCSD(T) against ωB97M-V": {"on_each_member's_sign": {"agree": 2, "disagree": 0}, "on_each_pair's_order": {"agree": 1, "disagree": 0}, "mean_difference": 0.105, "mean_absolute_difference_as_percent_of_the_mean_size": 3.3, "mean_absolute_difference_in_changes_between_members_as_percent_of_their_mean_size": 2.1}}}, {"quantity": "the threshold at 0 K of dissociative ionisation, in eV", "methods_and_checks": ["A threshold is the least energy that an electron has to bring for the parts at rest, with no barrier or resonance calculated, and a negative one means that the step gives out energy. Single points in PySCF, in a triple-zeta basis with diffuse functions (quadruple zeta for CCSD(T)), on ωB97X-D3(BJ) structures, with a shared spin–orbit shift and, unless the value is vertical, zero-point energy. A member may never have been made. Each ion has the lowest form that any start reached. Other isomers weren't searched for, and may lie lower. The check that follows covers only the members that are marked as within it. On 16 measured thresholds of dissociative ionisation (of halomethanes, three hydrides and three carbonyls), ωB97M-V is off by a mean of 0.25 eV (2.1%), which passes the limit of 3% that was set beforehand, as do its trends."], "members": [{"member": "e⁻ + Ta(NMe2) → Ta⁺ + NMe2 + 2 e⁻", "note": "In the reference determinant of B2GP-PLYP-D3(BJ), Ta(NMe2) is a mixture of spins (⟨S²⟩ is 2.19, against 2.00 for a pure triplet), which makes B2GP-PLYP-D3(BJ) less sure. One determinant may give only part of the spin–orbit lowering of the free Ta⁺, so thresholds that produce it may be too high.", "ωB97M-V": 11.12, "PBE0-D3(BJ)": 10.97, "r²SCAN-D4": 10.95, "B2GP-PLYP-D3(BJ)": 11.23, "CCSD(T)": 11.2}, {"member": "e⁻ + Ta(NMe2)2 → Ta(NMe2)⁺ + NMe2 + 2 e⁻", "note": "The doublet of Ta(NMe2)⁺ lies too close to its quartet to be sure of its spin.", "ωB97M-V": 10.54, "PBE0-D3(BJ)": 10.18, "r²SCAN-D4": 10.06, "B2GP-PLYP-D3(BJ)": 10.59, "CCSD(T)": 10.66}, {"member": "e⁻ + Ta(NMe2)3 → Ta(NMe2)2⁺ + NMe2 + 2 e⁻", "note": "The methods disagree on the spin of Ta(NMe2)2⁺: the triplet is lower in PBE0-D3(BJ) and r²SCAN-D4, by up to 0.04 eV. The relaxed Ta(NMe2)2⁺ is taken as the singlet in every method. In ωB97M-V, Ta(NMe2)2⁺ is a mixture of spins (⟨S²⟩ is 0.69, against 0.00 for a pure singlet), and no energy is corrected for that.", "ωB97M-V": 9.45, "PBE0-D3(BJ)": 9.24, "r²SCAN-D4": 9.11, "B2GP-PLYP-D3(BJ)": 9.57}, {"member": "e⁻ + Ta(NMe2)4 → Ta(NMe2)3⁺ + NMe2 + 2 e⁻", "ωB97M-V": 8.61, "PBE0-D3(BJ)": 8.41, "r²SCAN-D4": 8.2, "B2GP-PLYP-D3(BJ)": 8.5}, {"member": "e⁻ + Ta(NMe2)5 → Ta(NMe2)4⁺ + NMe2 + 2 e⁻", "ωB97M-V": 7.25, "PBE0-D3(BJ)": 7.01, "r²SCAN-D4": 6.98, "B2GP-PLYP-D3(BJ)": 7.19}], "agreement": {"margin": 0.05, "all methods": {"on_each_member's_sign": {"agree": 5, "disagree": 0}, "on_each_pair's_order": {"agree": 10, "disagree": 0}}, "PBE0-D3(BJ) against ωB97M-V": {"on_each_member's_sign": {"agree": 5, "disagree": 0}, "on_each_pair's_order": {"agree": 10, "disagree": 0}, "mean_difference": -0.232, "mean_absolute_difference_as_percent_of_the_mean_size": 2.5, "mean_absolute_difference_in_changes_between_members_as_percent_of_their_mean_size": 4.8}, "r²SCAN-D4 against ωB97M-V": {"on_each_member's_sign": {"agree": 5, "disagree": 0}, "on_each_pair's_order": {"agree": 10, "disagree": 0}, "mean_difference": -0.334, "mean_absolute_difference_as_percent_of_the_mean_size": 3.6, "mean_absolute_difference_in_changes_between_members_as_percent_of_their_mean_size": 7.9}, "B2GP-PLYP-D3(BJ) against ωB97M-V": {"on_each_member's_sign": {"agree": 5, "disagree": 0}, "on_each_pair's_order": {"agree": 10, "disagree": 0}, "mean_difference": 0.022, "mean_absolute_difference_as_percent_of_the_mean_size": 1.0, "mean_absolute_difference_in_changes_between_members_as_percent_of_their_mean_size": 6.5}, "CCSD(T) against ωB97M-V": {"on_each_member's_sign": {"agree": 2, "disagree": 0}, "on_each_pair's_order": {"agree": 1, "disagree": 0}, "mean_difference": 0.1, "mean_absolute_difference_as_percent_of_the_mean_size": 0.9, "mean_absolute_difference_in_changes_between_members_as_percent_of_their_mean_size": 6.9}}}, {"quantity": "the threshold at 0 K of dissociative attachment, with the electron on what remains, in eV", "methods_and_checks": ["A threshold is the least energy that an electron has to bring for the parts at rest, with no barrier or resonance calculated, and a negative one means that the step gives out energy. Single points in PySCF, in a triple-zeta basis with diffuse functions (quadruple zeta for CCSD(T)), on ωB97X-D3(BJ) structures, with a shared spin–orbit shift and, unless the value is vertical, zero-point energy. A member may never have been made. Each ion has the lowest form that any start reached. Other isomers weren't searched for, and may lie lower. Thresholds of attachment aren't checked against measurements."], "members": [{"member": "e⁻ + Ta(NMe2) → Ta⁻ + NMe2", "note": "In the reference determinant of B2GP-PLYP-D3(BJ), Ta(NMe2) is a mixture of spins (⟨S²⟩ is 2.19, against 2.00 for a pure triplet), which makes B2GP-PLYP-D3(BJ) less sure. One determinant may give only part of the spin–orbit lowering of the free Ta⁻, so thresholds that produce it may be too high.", "ωB97M-V": 3.63, "PBE0-D3(BJ)": 3.43, "r²SCAN-D4": 3.48, "B2GP-PLYP-D3(BJ)": 3.82, "CCSD(T)": 3.58}, {"member": "e⁻ + Ta(NMe2)2 → Ta(NMe2)⁻ + NMe2", "ωB97M-V": 3.72, "PBE0-D3(BJ)": 3.57, "r²SCAN-D4": 3.48, "B2GP-PLYP-D3(BJ)": 4.0, "CCSD(T)": 3.76}, {"member": "e⁻ + Ta(NMe2)3 → Ta(NMe2)2⁻ + NMe2", "note": "In the reference determinant of B2GP-PLYP-D3(BJ), Ta(NMe2)2⁻ is a mixture of spins (⟨S²⟩ is 2.29, against 2.00 for a pure triplet), which makes B2GP-PLYP-D3(BJ) less sure.", "ωB97M-V": 3.58, "PBE0-D3(BJ)": 3.52, "r²SCAN-D4": 3.5, "B2GP-PLYP-D3(BJ)": 3.91}, {"member": "e⁻ + Ta(NMe2)4 → Ta(NMe2)3⁻ + NMe2", "note": "In the reference determinant of B2GP-PLYP-D3(BJ), Ta(NMe2)3⁻ is a mixture of spins (⟨S²⟩ is 1.46, against 0.75 for a pure doublet), which makes B2GP-PLYP-D3(BJ) less sure. In B2GP-PLYP-D3(BJ), Ta(NMe2)3⁻ slid away from the electronic state that it started in.", "ωB97M-V": 3.77, "PBE0-D3(BJ)": 3.65, "r²SCAN-D4": 3.48, "B2GP-PLYP-D3(BJ)": 4.05}, {"member": "e⁻ + Ta(NMe2)5 → Ta(NMe2)4⁻ + NMe2", "ωB97M-V": 3.11, "PBE0-D3(BJ)": 3.21, "r²SCAN-D4": 3.11, "B2GP-PLYP-D3(BJ)": 3.36}], "agreement": {"margin": 0.05, "all methods": {"on_each_member's_sign": {"agree": 5, "disagree": 0}, "on_each_pair's_order": {"agree": 4, "disagree": 0, "too_close_to_tell": 6}}, "PBE0-D3(BJ) against ωB97M-V": {"on_each_member's_sign": {"agree": 5, "disagree": 0}, "on_each_pair's_order": {"agree": 7, "disagree": 0, "too_close_to_tell": 3}, "mean_difference": -0.086, "mean_absolute_difference_as_percent_of_the_mean_size": 3.5, "mean_absolute_difference_in_changes_between_members_as_percent_of_their_mean_size": 47.3}, "r²SCAN-D4 against ωB97M-V": {"on_each_member's_sign": {"agree": 5, "disagree": 0}, "on_each_pair's_order": {"agree": 4, "disagree": 0, "too_close_to_tell": 6}, "mean_difference": -0.152, "mean_absolute_difference_as_percent_of_the_mean_size": 4.3, "mean_absolute_difference_in_changes_between_members_as_percent_of_their_mean_size": 50.7}, "B2GP-PLYP-D3(BJ) against ωB97M-V": {"on_each_member's_sign": {"agree": 5, "disagree": 0}, "on_each_pair's_order": {"agree": 8, "disagree": 0, "too_close_to_tell": 2}, "mean_difference": 0.266, "mean_absolute_difference_as_percent_of_the_mean_size": 7.5, "mean_absolute_difference_in_changes_between_members_as_percent_of_their_mean_size": 21.2}, "CCSD(T) against ωB97M-V": {"on_each_member's_sign": {"agree": 2, "disagree": 0}, "on_each_pair's_order": {"agree": 1, "disagree": 0}, "mean_difference": -0.005, "mean_absolute_difference_as_percent_of_the_mean_size": 1.2, "mean_absolute_difference_in_changes_between_members_as_percent_of_their_mean_size": 100.0}}}]}